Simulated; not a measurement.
{"series": "Guests making the same hops into vacancies of amorphous TaN, in which only the guest changes", "guest": "Ga", "host": "amorphous TaN", "what": "One Ga atom on a site of Ta, hopping into a vacancy of that site's element beside it. A real glass needn't diffuse by vacancies, which can close up, above all when it's warm.", "method": "Plane-wave PAW DFT in our DFT code, in neutral cells at the host's own lattice, with a Gaussian smearing of 0.1 eV and no vibrational terms. r²SCAN relaxed the atoms to about 0.025 eV/Å, and ran climbing-image elastic bands to 0.06, at the one k-point (¼, ¼, ¼) and without the program's default test that a top has only one unstable direction. Its energies are single points with a search for lower electronic states, on a shifted 2×2×2 mesh, with a smooth cutoff centred on 510 eV, and are extrapolated to no smearing. PBEsol and RPBE have the same structures, scaled to the host's volume in that functional, with no relaxation or search of their own, so a very low barrier can come out negative. They start from r²SCAN's state, or for a foreign guest from V to Ni afresh, with a moment on it.", "search": "The learned potential PET-MAD-S 1.6 tried 24 random vacancies, each with up to three of its nearest like atoms. 23 stayed open at both ends of a hop with a barrier, and each took its easiest such hop. r²SCAN ran 12 of them for the host's own atom, and these are among those that it confirmed. So they aren't a fair sample of all its sites, and probably favour that atom over a guest. A guest starts from that atom's band. The potential also relaxed three bowed paths for it, and r²SCAN ran the lowest that went another way, if that was about as low. Other neighbours' hops, and the vacancy's way back round the guest, weren't tried.", "definitions": "The substitution energy is that of exchanging a host atom for the guest, with both elements as reservoirs. It and the binding count from any lower state to which the host relaxed once its atom was put back (host_settled_by_eV). A vacancy's formation energy is against its own element too. The binding is positive where the guest makes the vacancy cheaper to form. The barrier is the path's top over its start. The activation over the host's own atom is the guest's barrier, less that atom's on the same hop and less the binding. An element's reference is its crystal, relaxed in each functional: orthorhombic (α) Ga; body-centred cubic Ta. A rate is (kT/h) exp(−barrier/kT), with that prefactor assumed, for a guest that is already at the start. It ignores the hop back, and so is no rate of diffusion. Neighbours lie within 0.45 Å of the sum of the two covalent radii. Charges and volumes are Bader's, and are null where the program warned of unstable basins at or beside the guest, and for Be, whose charges proved erratic. Moments are Hirshfeld's, and in a host that is otherwise no magnet a small one on the cell alone may be an artefact. atoms_near lists those within 3.6 Å of the guest, by their x, y and z from it in Å. band is at the one k-point, and gives each image's distance of the guest from its start in Å, and its energy in eV. Of the other bands, an unfinished one was usually stopped as too high, so its top is no saddle, and one to no well ends under 0.05 eV below its top. band's_warnings are the program's own codes. estimated_change_at_a_relaxed_volume_eV comes from the pressures and the bulk modulus, and isn't included in any value.", "lab_check": "This sort of host hasn't been checked. In metallic glasses, changes between guests in the main method's mean activation over the host's own atom missed those in measured activation energies of diffusion by 105% of their size.", "known_errors": "Sites differ, and one guest's barriers in one host scatter by a median 60% of their mean. A missed path leaves a barrier too high. Twice as many bowed paths from another seed moved 48 barriers by a mean of 0.000 eV (0.0% of their mean size). Going from the one k-point to the mesh moved 1309 barriers of voids and vacancies by a mean of 0.05 eV (5% of their mean size), and a 3×3×3 mesh then moved 16 voids' barriers by a mean of 0.02 eV (1% of their mean size). VASP's r²SCAN, on the same structures, differed from 23 barriers by a mean of 0.005 eV (0.5% of their mean size). The test of a top's order left 13 voids' barriers unchanged, 12 of them in metallic glasses. Three more, in trial cells of nitrides, gave no comparison, as the repeat found a lower start. No larger cell was tried.", "the_host": {"cells": "3 periodic cells with no surface, chosen from four or five for a low energy and no strong Bragg peak, though so small a cell can be partly ordered or demixed. Learned potentials quenched them from the melt (NEP89, under 1 GPa, at about 600 K/ps; PET-MAD-S 1.6 at about 300 K/ps), with springs to keep hot anions from pairing. The learned PET-MAD-S 1.6 annealed each briefly and kept whichever of 430 or more local disturbances, swaps of unlike atoms among them, lowered it, and r²SCAN relaxed it to about zero stress. Such a glass can still settle further, and a deposited film can be more porous, less pure or crystalline.", "atoms_in_a_cell": {"N": 56, "Ta": 56}, "in_r²SCAN_without_spin": {"density_g_cm3": 13.41, "one_cell's_rough_bulk_modulus_GPa": 250, "states_at_the_Fermi_level_per_eV_and_atom": 0.26, "mean_Bader_charges_e": {"N": -1.7, "Ta": 1.7}}}, "over_the_hops": {"on_Ta_sites": {"substitution_energy_eV": {"count": 3, "mean": {"r²SCAN": 2.47, "PBEsol": 2.71, "RPBE": 2.28}, "r²SCAN's_range": [2.04, 2.81], "r²SCAN's_standard_error": 0.23, "methods'_agreement_beyond_0.05_eV": {"on_each_member's_sign": {"agree": 3, "disagree": 0}, "on_each_pair's_order": {"agree": 3, "disagree": 0}}}, "binding_to_the_vacancy_eV": {"count": 1, "mean": {"r²SCAN": 0.41, "PBEsol": 0.6, "RPBE": 0.37}, "methods'_agreement_beyond_0.05_eV": {"on_each_member's_sign": {"agree": 1, "disagree": 0}}}, "barrier_eV": {"count": 2, "mean": {"r²SCAN": 0.62, "PBEsol": 0.32, "RPBE": 0.56}, "r²SCAN's_range": [0.22, 1.03], "r²SCAN's_standard_error": 0.41, "methods'_agreement_beyond_0.05_eV": {"on_each_member's_sign": {"agree": 2, "disagree": 0}, "on_each_pair's_order": {"agree": 1, "disagree": 0}}}, "activation_over_the_host's_own_atom_eV": {"count": 1, "mean": {"r²SCAN": -1.82, "PBEsol": -2.09, "RPBE": -1.82}, "methods'_agreement_beyond_0.05_eV": {"on_each_member's_sign": {"agree": 1, "disagree": 0}}}}}, "hops": [{"hop": 1, "cell": 1, "between_sites_of": "Ta", "no_barrier": "From both sites the guest relaxed to within 1 Å of one place, so it makes no hop between them.", "no_binding": "The guest's places with and without the vacancy are 2.6 Å apart, so the difference between two sites would count as binding.", "doubts": ["At the start, the guest lies over 1 Å from its place in the hop of the host's own atom."], "substitution_energy_eV": {"r²SCAN": 2.81, "PBEsol": 2.9, "RPBE": 2.53}, "barrier_of_the_host's_own_atom_eV": {"r²SCAN": 1.26, "PBEsol": 1.33, "RPBE": 1.25}, "vacancy's_formation_energy_with_no_guest_eV": {"r²SCAN": 1.42, "PBEsol": 1.67, "RPBE": 1.04}, "in_r²SCAN": {"with_no_vacancy": {"distance_from_the_site_Å": 0.3, "neighbours": {"N": {"count": 2, "shortest_Å": 2.06, "mean_Å": 2.06}, "Ta": {"count": 7, "shortest_Å": 2.73, "mean_Å": 2.98}}, "charge_e": 0.64, "volume_Å³": 12.6, "moment_μB": 0.0}, "at_the_start": {"neighbours": {"N": {"count": 1, "shortest_Å": 1.95, "mean_Å": 1.95}, "Ta": {"count": 3, "shortest_Å": 2.73, "mean_Å": 2.95}}, "charge_e": 0.5, "volume_Å³": 17.4, "moment_μB": 0.0, "atoms_near": "N -0.90 -1.71 0.25; N 2.32 -0.06 -0.71; Ta 1.56 1.94 -1.12; Ta 0.97 1.59 2.14; N -0.71 2.65 1.06; N -0.58 0.39 2.91; N -1.53 -0.64 -2.66; N 1.33 -2.32 -1.69; N 2.28 -0.14 2.21; Ta -2.29 -2.01 -1.23; Ta 0.23 -3.40 -0.27; Ta -2.21 2.68 -0.32; Ta -0.52 1.11 -3.29; Ta 2.84 -2.07 -0.44; N 1.68 -2.90 1.18"}}}, {"hop": 2, "cell": 2, "between_sites_of": "Ta", "barrier_eV": {"r²SCAN": 0.22, "PBEsol": 0.13, "RPBE": 0.23}, "end_over_start_eV": {"r²SCAN": 0.0, "PBEsol": -0.07, "RPBE": 0.13}, "substitution_energy_eV": {"r²SCAN": 2.56, "PBEsol": 2.77, "RPBE": 2.47}, "binding_to_the_vacancy_eV": {"r²SCAN": 0.41, "PBEsol": 0.6, "RPBE": 0.37}, "activation_over_the_host's_own_atom_eV": {"r²SCAN": -1.82, "PBEsol": -2.09, "RPBE": -1.82}, "barrier_of_the_host's_own_atom_eV": {"r²SCAN": 1.63, "RPBE": 1.68}, "vacancy's_formation_energy_with_no_guest_eV": {"r²SCAN": 2.39, "PBEsol": 2.97, "RPBE": 1.88}, "log10_of_the_hop's_rate_per_s": {"100 °C": {"r²SCAN": 10.0, "PBEsol": 11.1, "RPBE": 9.8, "spread": 1.3}, "400 °C": {"r²SCAN": 11.5, "PBEsol": 12.2, "RPBE": 11.4, "spread": 0.8}}, "in_r²SCAN": {"with_no_vacancy": {"distance_from_the_site_Å": 0.2, "neighbours": {"N": {"count": 4, "shortest_Å": 1.93, "mean_Å": 1.98}, "Ta": {"count": 8, "shortest_Å": 2.9, "mean_Å": 3.11}}, "charge_e": 1.66, "volume_Å³": 8.3, "moment_μB": 0.0}, "at_the_start": {"neighbours": {"N": {"count": 4, "shortest_Å": 1.87, "mean_Å": 1.99}, "Ta": {"count": 6, "shortest_Å": 3.16, "mean_Å": 3.26}}, "charge_e": 1.69, "volume_Å³": 9.8, "moment_μB": 0.0, "atoms_near": "N 1.51 -0.46 -1.00; N -1.56 1.06 -0.08; N -0.98 -1.79 0.28; N 1.49 0.74 1.35; N -0.71 0.38 2.70; N 2.02 -1.93 1.16; Ta 3.13 -0.27 0.40; Ta -0.55 -2.71 -1.61; N 0.59 2.17 -2.35; Ta 0.42 2.18 2.39; Ta 1.42 -0.79 2.83; Ta -1.18 3.08 0.10; Ta -1.70 -1.50 2.48; Ta 0.46 -3.14 1.18; Ta -2.61 1.33 1.85; N 0.80 3.34 0.60"}, "at_the_top": {"neighbours": {"N": {"count": 3, "shortest_Å": 1.83, "mean_Å": 1.93}, "Ta": {"count": 4, "shortest_Å": 2.98, "mean_Å": 3.18}}, "charge_e": 1.61, "volume_Å³": 10.8, "moment_μB": 0.0}, "moving_most_across_the_top": "the guest", "at_the_end": {"neighbours": {"N": {"count": 3, "shortest_Å": 1.96, "mean_Å": 2.0}, "Ta": {"count": 5, "shortest_Å": 2.86, "mean_Å": 3.15}}, "charge_e": 1.29, "volume_Å³": 12.3, "moment_μB": 0.0}, "jump_Å": 1.42, "neighbours_left_behind": 6, "other_atoms_that_moved_over_1_Å": [], "band": [[0.0, 0.0], [0.1, -0.02], [0.3, 0.13], [0.7, 0.24], [1.0, 0.19], [1.2, 0.08], [1.2, 0.09], [1.2, 0.05], [1.3, 0.08], [1.4, 0.08], [1.4, 0.08]], "band's_warnings": ["neb_end_point"], "moved_with_spin": false, "rise_in_the_cell's_pressure_from_start_to_top_GPa": -0.27, "estimated_change_at_a_relaxed_volume_eV": {"barrier": 0.0}}}, {"hop": 3, "cell": 2, "between_sites_of": "Ta", "no_barrier": "From both sites the guest relaxed to within 1 Å of one place, so it makes no hop between them.", "no_binding": "The guest's places with and without the vacancy are 2.0 Å apart, so the difference between two sites would count as binding.", "doubts": ["At the start, the guest lies over 1 Å from its place in the hop of the host's own atom."], "substitution_energy_eV": {"r²SCAN": 2.04, "PBEsol": 2.46, "RPBE": 1.85}, "barrier_of_the_host's_own_atom_eV": {"r²SCAN": 1.21, "PBEsol": 1.28, "RPBE": 1.1}, "vacancy's_formation_energy_with_no_guest_eV": {"r²SCAN": 2.35, "PBEsol": 2.76, "RPBE": 1.87}, "in_r²SCAN": {"with_no_vacancy": {"distance_from_the_site_Å": 0.6, "neighbours": {"N": {"count": 3, "shortest_Å": 1.92, "mean_Å": 2.01}, "Ta": {"count": 7, "shortest_Å": 2.64, "mean_Å": 3.04}}, "charge_e": 1.08, "volume_Å³": 11.0, "moment_μB": 0.0}, "at_the_start": {"neighbours": {"N": {"count": 4, "shortest_Å": 1.89, "mean_Å": 2.06}, "Ta": {"count": 4, "shortest_Å": 2.67, "mean_Å": 3.01}}, "charge_e": 1.43, "volume_Å³": 11.1, "moment_μB": 0.0, "atoms_near": "N 0.42 -1.84 0.06; N 0.73 1.24 1.28; N -0.73 -0.41 -1.91; N -1.91 0.77 1.15; Ta -0.67 2.52 0.55; Ta -1.35 1.48 -2.18; N 2.93 -0.63 0.78; Ta -0.52 -2.46 -1.85; Ta -0.90 -2.86 1.36; Ta 2.07 -2.45 1.26; N -2.50 2.37 -0.85; Ta 0.74 -0.07 -3.48"}}}, {"hop": 4, "cell": 3, "between_sites_of": "Ta", "no_binding": "The host seems to have settled around this guest, and that gain would count as the guest's.", "no_substitution_energy": "The host seems to have settled around this guest, and that gain would count as the guest's.", "doubts": ["Some of these results are doubtful; see the notes after them."], "barrier_eV": {"r²SCAN": 1.03, "PBEsol": 0.51, "RPBE": 0.89}, "end_over_start_eV": {"r²SCAN": 0.68, "PBEsol": -0.07, "RPBE": 0.46}, "barrier_of_the_host's_own_atom_eV": {"r²SCAN": 2.21, "PBEsol": 2.28, "RPBE": 2.02}, "vacancy's_formation_energy_with_no_guest_eV": {"PBEsol": 2.16, "RPBE": 1.32}, "log10_of_the_hop's_rate_per_s": {"100 °C": {"r²SCAN": -1.0, "PBEsol": 6.0, "RPBE": 0.9, "spread": 7.0}, "400 °C": {"r²SCAN": 5.4, "PBEsol": 9.3, "RPBE": 6.5, "spread": 3.9}}, "host_settled_by_eV": {"r²SCAN": 0.25}, "in_r²SCAN": {"with_no_vacancy": {"distance_from_the_site_Å": 0.3, "neighbours": {"N": {"count": 1, "shortest_Å": 2.02, "mean_Å": 2.02}, "Ta": {"count": 9, "shortest_Å": 2.71, "mean_Å": 2.99}}, "charge_e": 0.03, "volume_Å³": 15.2, "moment_μB": 0.0}, "at_the_start": {"neighbours": {"N": {"count": 1, "shortest_Å": 1.93, "mean_Å": 1.93}, "Ta": {"count": 5, "shortest_Å": 2.76, "mean_Å": 2.98}}, "charge_e": 0.64, "volume_Å³": 15.7, "moment_μB": 0.0, "atoms_near": "N -1.43 -0.08 -1.30; N -2.10 -0.07 1.58; N 1.31 -0.55 -2.32; Ta 2.65 0.24 -0.76; Ta -0.56 0.44 2.81; Ta 1.70 1.84 1.57; N 0.18 -1.43 2.64; N 1.11 -2.78 0.40; N 2.72 0.05 1.37; N -0.20 2.32 1.98; N 2.08 2.24 -0.42; Ta -3.00 -0.74 -0.20; Ta 1.47 -2.36 -1.56; Ta -1.54 1.41 -2.75; Ta -1.39 -1.49 -2.82; N -1.96 2.92 -0.16; N -0.51 -3.10 -1.70; N -0.10 2.72 -2.33"}, "at_the_top": {"neighbours": {"N": {"count": 2, "shortest_Å": 1.99, "mean_Å": 2.08}, "Ta": {"count": 6, "shortest_Å": 2.77, "mean_Å": 3.12}}, "charge_e": 0.84, "volume_Å³": 14.8, "moment_μB": 0.0, "atoms_near": "N -1.11 -1.08 -1.25; N -1.35 1.69 0.12; N 0.55 1.35 2.14; N 0.19 1.70 -2.00; N -1.60 -1.30 1.77; N 2.53 1.08 -0.16; Ta 0.07 -0.57 2.71; Ta -1.07 0.34 -2.77; Ta -2.48 -1.94 -0.04; Ta 2.50 0.66 1.88; N 1.69 -1.72 -2.11; Ta 3.06 -0.94 -0.63; Ta -0.44 2.99 1.39; Ta 1.72 2.87 -1.19"}, "moving_most_across_the_top": "Ta, 8.0 Å from the guest", "at_the_end": {"neighbours": {"N": {"count": 3, "shortest_Å": 2.03, "mean_Å": 2.16}, "Ta": {"count": 5, "shortest_Å": 2.75, "mean_Å": 3.08}}, "charge_e": 0.84, "volume_Å³": 14.7, "moment_μB": 0.0}, "jump_Å": 1.52, "neighbours_left_behind": 2, "other_atoms_that_moved_over_1_Å": [], "band": [[0.0, 0.0], [0.6, 0.07], [1.1, -0.01], [1.1, 0.05], [1.2, 0.26], [1.2, 0.32], [1.3, 0.81], [1.3, 0.96], [1.3, 0.84], [1.4, 0.68], [1.5, 0.59]], "band's_warnings": ["neb_end_point"], "moved_with_spin": false, "rise_in_the_cell's_pressure_from_start_to_top_GPa": -1.3, "estimated_change_at_a_relaxed_volume_eV": {"barrier": 0.03}}, "notes_on_the_results": {"doubts": ["The motion across the top is chiefly that of other atoms, so the barrier of the hopping atom's own step may differ."]}}], "run_times": ["r²SCAN relaxations and elastic bands in our DFT code, for a hop into a vacancy, 4 runs (111 atoms): 43 to 79 s each on one H200.", "searches for lower electronic states, and single points in r²SCAN, PBEsol and RPBE, in our DFT code, 5 runs (111 to 112 atoms): 43 to 142 s each on one H200.", "a search for paths on the learned potential PET-MAD-S 1.6, 4 runs (111 atoms): 352 to 551 s each on 4 vCPUs (AMD EPYC, Intel Xeon).", "r²SCAN relaxations and elastic bands in our DFT code, for a hop into a vacancy, 4 runs (111 atoms): 377 to 3,451 s each on 16 vCPUs (Intel Xeon 6975P-C, Intel Xeon Platinum 8488C).", "searches for lower electronic states, and single points in r²SCAN, PBEsol and RPBE, in our DFT code, 9 runs (111 to 112 atoms): 1,001 to 6,564 s each on 16 vCPUs (AMD EPYC, AMD EPYC 9755, Intel Xeon, Intel Xeon 6975P-C).", "r²SCAN relaxations in our DFT code, of a guest on the host's site, 4 runs (112 atoms): 201 to 328 s each on 8 vCPUs (AMD EPYC).", "r²SCAN relaxation of an element's crystal in our DFT code, 2 runs (1 to 4 atoms): 11 to 23 s each on 8 vCPUs (AMD EPYC).", "PBEsol relaxation of an element's crystal in our DFT code, 2 runs (1 to 4 atoms): 8 to 18 s each on 8 vCPUs (AMD EPYC).", "RPBE relaxation of an element's crystal in our DFT code, 2 runs (1 to 4 atoms): 9 to 18 s each on 8 vCPUs (AMD EPYC).", "searches for lower electronic states, and single points in r²SCAN, PBEsol and RPBE, in our DFT code, 2 runs (112 atoms): 44 s each on one H100."]}